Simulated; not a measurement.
{"formula": "TbTaO4", "space_group": "C2/c", "property": "point defect", "of": {"defect": "Zr on Tb's site"}, "method": {"name": "r²SCAN supercell at one k-point, searched from several starting structures in PBEsol, corrected for its size, and set against HSE06's band edges", "program": "VASP 6.6.1, with our DFT code for the band edges and the permittivity, and pydefect 0.10.1 for the correction"}, "notes": ["Charges from +1 to −1 were calculated, in a supercell of 60 atoms whose images lie 9.9 Å apart. There, at one mean-value k-point, away from Γ, VASP relaxed eleven defect structures with PBEsol, and then, with r²SCAN, the best at each charge that the defect held. A relaxation stops, often at its first step in the second functional, once it is predicted to gain under 4 meV more in the first or 8 meV in the second, and that gain is counted. One that runs out of steps may have up to 50 meV left. The size correction (after Kumagai and Oba) uses a static permittivity of 13 to 30 by axis.", "The competing phases have Tb only as trivalent, so a real phase with another valence could raise the defect's least cost.", "Where Zr has a partly filled d or f shell, its levels are less sure, since r²SCAN misplaces such a shell.", "Each charge's spin was chosen at a k-point that splits degenerate levels, and in PBEsol unless another came close there, so a higher one may be the true one. Only the nearest neighbours are listed, so longer bonds may be left out. In such a compound of Ta, HSE06's gap may be too wide as well as too narrow, and the levels' depths err with it. The edges' error also passes into the formation energies of charged states, and of those with a shallow or localised carrier.", "The remaining notes are on the crystal's structure and ground state.", "Tb is calculated as trivalent, with its 4f electrons held in the core, so their moment and levels are left out. Its PAW file is pslibrary's, regenerated with an added f projector that was set by agreement with VASP.", "Tb's filled 4f level can really lie above the anions' bands, and narrow the gap greatly.", "The gap in r²SCAN is usually too narrow, unless a real 4f level lies inside it.", "The ground state's values with spin–orbit coupling are our DFT code's without it, plus the changes that VASP finds in r²SCAN, since our DFT code can't add it with our PAW files that hold 4f electrons in the core."], "caution": "Some of these results are doubtful; see the notes after them.", "structure": {"cell": {"a": 7.01, "b": 10.995, "c": 5.07, "beta": 130.61}, "sites": [["Tb", "4e", 0, 0.1313, 0.25], ["Ta", "4e", 0, 0.6017, 0.25], ["O", "8f", 0.1564, 0.2905, 0.6602], ["O", "8f", 0.2421, 0.4686, 0.21]], "relaxed_in": "r²SCAN", "starting_structure": "a calculated one from the Materials Project"}, "values": {"host_band_gap_eV": 5.71, "stable_charges": null, "transition_levels": [{"charges": "+1/0", "above_valence_band_eV": null, "below_conduction_band_eV": null}, {"charges": "0/-1", "above_valence_band_eV": null, "below_conduction_band_eV": null}], "formation_energy_with_fermi_level_at_valence_band_top_eV": {"+1": -3.83, "0": null, "-1": 6.36}, "formation_energy_with_fermi_level_in_mid_gap_eV": -0.98, "growth_for_these_energies": {"favours_the_defect": "most", "chemical_potentials_from_elements_at_0_K_eV": {"Zr": -2.59, "Tb": -4.1}, "in_equilibrium_with": ["solid TbTa₃O₉ (structure by analogy)", "solid Ta₄O₅ (structure by analogy)", "solid ZrO₂ from the Materials Project"]}, "unpaired_electrons_outside_4f_shells": {"+1": 0, "0": 1, "-1": 0}}, "ground_state": {"method": "r²SCAN", "program": "our DFT code", "energy_above_hull_meV_per_atom": 0, "magnetic_order_without_4f_moments": "none"}, "notes_on_the_results": {"notes": ["Aligned by the mean electrostatic potential, HSE06's valence-band top lies 0.71 eV below r²SCAN's, and its conduction-band bottom 0.35 eV above r²SCAN's, whose gap is 4.64 eV with the supercell's settings. These values leave out spin–orbit coupling, which narrows the ground state's gap by 0.04 eV. The 4f electrons of Tb are held in the core, so any band edge, level or trapping that they would bring is left out. Unless it is said below, a deep level stays put while those edges move, so its depth changes by that edge's shift.", "The charges' crossing (+1/−1) lies 5.10 eV above the valence-band top.", "At a charge of +1, it has 8 O at 2.15 to 2.39 Å, where Tb had 8 O at 2.31 to 2.46 Å. At a charge of −1, it has 8 O at 2.11 to 2.60 Å, where Tb had 8 O at 2.31 to 2.46 Å. At a charge of 0 the defect has the localised electron. 77% of its orbital is on one Zr. The Zr's 8 bonds to O, of 2.15 to 2.39 Å, lengthen by between 0.00 and 0.10 Å.", "The following capture's numbers are only for information, and aren't settled, since the energy of one of its two charges isn't. At a charge of 0 the defect can capture a hole from the valence-band top, which frees 4.68 eV. The atoms then move, by 1.4 amu^½ Å in mass-weighted distance, and give 0.81 eV to phonons, so the emission peaks at 3.87 eV. Of that relaxation, 0.37 eV is the correction for the cell's size, mostly for the ions' polarisation beyond it. The motion and its forces are only those within the cell. By the forces that set off that motion, the phonons' mean energy is 72 meV, and so the Huang–Rhys factor is 11. That makes the band 0.57 eV wide at half its height in the cold, and 0.60 eV at 300 K. The two states' parabolas cross 4.6 eV up, which is the classical barrier to capture without light. Any error in HSE06's gap passes into these energies.", "At a charge of 0 the electron settles deeply on Zr, whose empty d levels r²SCAN may put far too low, so that charge's energy and levels aren't settled.", "These numbers aren't settled, and are only for information. The charges that came out stable are +1, 0 and −1. With the Fermi level at the valence-band top, the formation energy came out at 0.85 eV at a charge of 0. A localised carrier's energy is from an orbital of the distorted cell without it, and moves with its band edge from r²SCAN to HSE06. Counted from the valence-band top, the runs put the level (+1/0) at 4.68 eV and the level (0/−1) at 5.51 eV.", "O₂ is taken as no richer than at 1000 K and 1 bar, and all else is at 0 K. With the Fermi level less than 3.83 eV above the valence-band top its energy is below zero, so it would form until it had pushed the Fermi level back.", "Another form of this crystal is 4 meV per atom lower, so this one may be unstable to a distortion that this supercell can't hold."], "on_the_method": {"known_error": "Twenty donors' levels were 0.15 eV from measured ones on average, but the seven deeper than 0.1 eV were 0.4 off and the worst 1.4; formation energies were 0.5 eV off for Schottky and Frenkel pairs, nearly all in halides, and a like calculation of neutral oxygen vacancies was 0.8 eV off."}}, "run_times": {"this_property": ["Our DFT code, r²SCAN single point (12 atoms, 75 k-points): 6 s on 4 vCPUs (AMD EPYC).", "Our DFT code, HSE06 single point with band energies (12 atoms, 45 k-points, bands at 5 k-points): 50 s on 16 vCPUs (AMD EPYC).", "Our DFT code, r²SCAN single point with band energies (12 atoms, 128 k-points, bands at 4 k-points): 6 s on 4 vCPUs (AMD EPYC).", "Our DFT code, r²SCAN DFPT Γ-point phonons, permittivity and Born charges with their ground state (12 atoms, 75 k-points, 144-point k-mesh for the field's response in a reduced basis, 672-point k-mesh for the sum of the electric susceptibility): 3.7 min on 16 vCPUs (AMD EPYC).", "pydefect, finite-size charge corrections, 18 runs: 2 s each on 4 vCPUs (Intel Xeon), summing to 36 s.", "Its runs, timed or not, include those on the perfect crystal, and any on an element, but not those behind its hull of competing phases."]}}